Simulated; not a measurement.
{"formula": "RaZn2As2", "space_group": "I4/mmm", "property": "spin–orbit splittings at the band edges", "method": {"name": "r²SCAN with spin–orbit coupling", "program": "dft", "known_error": "In our tests on 11 semiconductors with no atom heavier than tellurium, r²SCAN's split-off energies were typically 5% under the measured ones (in Carrier and Wei, arXiv:cond-mat/0403409), while its gaps are usually too narrow, and its spin splittings have had only one test against measurement (Sakano et al., arXiv:1205.3005)."}, "notes": ["The bands, and so the gap, were made self-consistent with spin–orbit coupling, with no atom moved.", "The crystal has an inversion, which with time reversal keeps every level twofold, so no band's spins are split.", "Coordinates of k are in the reciprocal axes of the conventional cell.", "The remaining notes are on the crystal's structure and ground state.", "Nearly all the compounds of Ra from which the hull is built are copies of like elements' compounds, so a missing competing phase is likelier than usual."], "caution": "Some of these results are doubtful; see the notes after them.", "values": {"r²SCAN_gap_without_the_coupling_eV": 0.16, "r²SCAN_gap_with_the_coupling_eV": 0.07, "valence_top_at": "Γ", "conduction_bottom_at": "zone-boundary point k = (0, 0, 1)", "valence_split_off_energy_eV": 0.44, "valence_spin_splitting_meV": 0, "valence_spin_splitting_coefficient_α_eV_Å": 0, "conduction_spin_splitting_meV": 0, "conduction_spin_splitting_coefficient_α_eV_Å": 0}, "structure": {"cell": {"a": 4.159, "c": 13.859}, "sites": [["Ra", "2a", 0, 0, 0], ["Zn", "4d", 0, 0.5, 0.25], ["As", "4e", 0, 0, 0.3583]], "relaxed_in": "r²SCAN", "starting_structure": "a guess, made by putting other elements into another crystal's structure, with its cell estimated from like compounds, by learned potentials and a fit to DFT's volumes"}, "ground_state": {"method": "r²SCAN", "program": "dft", "energy_above_hull_meV_per_atom": 7, "magnetic_order": "none"}, "notes_on_the_results": {"notes": ["In so narrow a gap the coupling may have inverted the bands, which this calculation doesn't check.", "Without the coupling, the valence edge at Γ has three levels within 168 meV. With it, the second pair of levels there lies 117 meV lower than the first, and the third 514 meV lower. That fits one threefold level which the crystal field has split, with a split-off energy of 437 meV, though the levels' orbitals weren't examined.", "Without the coupling, the conduction edge isn't a threefold level that lies clear of the other bands, so it gets no split-off energy.", "The remaining notes are on the crystal's structure and ground state.", "The crystal lies 7 meV per atom above another structure of this formula, one built by analogy with a form of BaZn₂As₂, in space group Pnma.", "In r²SCAN, a gap as narrow as this crystal's is often half the real one, or less."]}, "run_times": {"this_property": ["r²SCAN+SOC single point with band energies (5 atoms, 147 k-points, with a search for the band edges over many further k-points): 29 s on 16 vCPUs (AMD EPYC)."]}}